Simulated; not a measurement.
{"molecule": "MoF4Cl", "what": "The cross section and rate for the ionisation of chlorotetrafluoromolybdenum by electrons, with its polarisability, in the gas", "formula": "ClF4Mo", "about": "Each species is calculated as one molecule in vacuum, in its lowest form found. Molecules are chosen to fill series, and some have never been made.", "series": ["The ions of MF4Cl, in the gas", "The ions of MoF4X, in the gas", "The ions of MoFₙCl, in the gas", "The ions of MoF₅₋ₙClₙ, in the gas", "The ions of MoF4Clₙ, in the gas"], "method": {"structure": "The lowest form found of the neutral, a doublet, from starts that the learned potential OrbMol-v2 proposed. It was relaxed in ωB97X-D3(BJ), in PySCF.", "cross_section": "The binary-encounter-Bethe (BEB) model of Kim and Rudd (Phys. Rev. A 50, 3954), a formula with no fitted constant, on the binding and kinetic energies of Hartree–Fock orbitals from PySCF 2.15.1. Those are in def2-TZVP. The level with the largest share (70%) of the orbital that ωB97X-D3(BJ)'s ion lacks is moved to ωB97M-V's vertical ionisation energy, as is any that lies above that, and the others keep Hartree–Fock's energies, which are often too deep. The rates depend strongly on those levels, so they're rougher than the peak. It's the total over all the ions that a collision gives, but leaves out excitation followed by autoionisation. Orbitals of like energies are listed together. Atoms beyond Ne have that basis uncontracted, and SBKJC core potentials, after Huo and Kim (Chem. Phys. Lett. 319, 576). Ionisation from those cores is left out.", "on_G₀W₀'s_levels": "The same sum, on ωB97X-D3(BJ)'s orbitals in that basis, with their binding energies from PySCF's G₀W₀ (density-fitted, by analytic continuation), and with no level moved. Each estimates a band of the photoelectron spectrum, without spin–orbit coupling, though beyond about 20 eV a real band often breaks up into satellites. Levels that DFT puts deeper than 40 eV only keep DFT's energies, and are marked so. A level's make-up is Löwdin's, in the free atoms' orbitals. Each spin has levels of its own, which only roughly stand for the ion's multiplets.", "dipole_and_polarisability": "ωB97M-V without its VV10 term, in PySCF, with all electrons in x2c-TZVPPall and diffuse functions. The polarisability is the electronic part alone, from the dipole in small static fields."}, "checks_against_measurements": ["On 1 measured peak cross section of a transition metal's compound, BEB on Hartree–Fock's levels is off by 0.30 Å² (2.0%), but that is too few to judge. BEB on G₀W₀'s levels is off by 9.7%.", "The rates, and the cross sections away from the peak, aren't checked.", "On 23 measured first photoelectron bands of transition metals' compounds (mostly closed shells), G₀W₀ is off by a mean of 0.25 eV (2.6%) and at most 0.7 eV, which passes the limit of 5% that was set beforehand. Their deeper levels aren't checked.", "On 16 measured polarisabilities (of hydrides, halides, three metallocenes and OsO4), ωB97M-V is off by a mean of 0.31 Å³ (3.6%), which passes the limit of 6% that was set beforehand, as do its trends. It had no case like this one, so this counts as unchecked."], "doubts": ["Some of these results are doubtful; see the notes after them."], "vertical_ionisation_energy_eV": {"ωB97M-V": 10.3, "PBE0-D3(BJ)": 10.09, "r²SCAN-D4": 9.58, "B2GP-PLYP-D3(BJ)": 9.81, "CCSD(T)": 10.02}, "Hartree–Fock_orbitals_[binding_eV,kinetic_eV,electrons]": [[13.3, 48.5, 1, "moved to the ionisation energy"], [14.0, 30.7, 1], [14.4, 26.5, 2], [15.2, 63.9, 1], [16.0, 34.5, 2], [17.4, 78.0, 1], [17.5, 85.9, 6], [18.1, 75.5, 1], [18.4, 83.1, 1], [19.2, 84.5, 3], [19.5, 81.4, 2], [20.1, 78.1, 3], [20.8, 75.7, 4], [21.0, 67.1, 1], [21.7, 79.0, 2], [30.9, 16.4, 2], [42.0, 108.5, 2], [43.4, 106.2, 4], [44.6, 105.9, 2], [56.2, 51.3, 2], [58.6, 51.3, 4], [89.3, 33.4, 2], [716.5, 1013.4, 8]], "BEB_cross_section_Å²": {"12 eV": 0.0813, "15 eV": 0.287, "20 eV": 1.38, "30 eV": 4.39, "50 eV": 7.64, "70 eV": 8.98, "100 eV": 9.57, "200 eV": 8.67, "500 eV": 5.67, "1000 eV": 3.6}, "its_peak": {"eV": 108, "Å²": 9.59}, "BEB_rate_coefficient_for_Maxwellian_electrons_m³_per_s": {"kT = 2 eV": {"value": 5.6e-17, "with_the_methods'_highest_and_lowest_ionisation_energies": [5.6e-17, 7.8e-17]}, "kT = 3 eV": {"value": 6.1e-16, "with_the_methods'_highest_and_lowest_ionisation_energies": [6.1e-16, 7.3e-16]}, "kT = 5 eV": {"value": 5.7e-15, "with_the_methods'_highest_and_lowest_ionisation_energies": [5.7e-15, 6.1e-15]}, "kT = 10 eV": {"value": 4.2e-14, "with_the_methods'_highest_and_lowest_ionisation_energies": [4.2e-14, 4.3e-14]}}, "on_G₀W₀'s_levels": {"G₀W₀_levels_[binding_eV,kinetic_eV,electrons,make-up]": [[10.3, 70.5, 1, "52% Mo 4d, 23% F 2p"], [12.8, 37.2, 1, "81% Cl 3p"], [13.2, 44.1, 1, "70% Cl 3p, 26% F 2p"], [13.3, 30.5, 2, "86% Cl 3p"], [14.5, 68.0, 1, "67% F 2p, 26% Cl 3p"], [14.7, 49.4, 1, "54% Cl 3p, 33% F 2p"], [14.9, 87.3, 5, "97% F 2p"], [15.0, 50.3, 1, "48% Cl 3p, 42% F 2p"], [15.0, 90.9, 1, "97% F 2p"], [15.5, 72.8, 2, "78% F 2p"], [16.0, 79.7, 1, "86% F 2p"], [16.7, 84.5, 4, "96% F 2p"], [17.0, 75.3, 1, "84% F 2p"], [17.4, 67.3, 1, "64% F 2p, 32% Mo 4d"], [17.4, 76.4, 2, "76% F 2p"], [17.9, 78.0, 1, "74% F 2p, 21% Mo 4d"], [18.0, 72.6, 3, "74% F 2p, 24% Mo 4d"], [18.7, 79.9, 2, "75% F 2p"], [26.1, 16.5, 2, "90% Cl 3s"], [35.7, 110.5, 2, "97% F 2s"], [36.4, 105.0, 2, "86% F 2s"], [37.5, 108.7, 4, "90% F 2s"], [49.9, 50.6, 2, "96% Mo 4p", "DFT's"], [51.2, 50.6, 4, "95% Mo 4p", "DFT's"], [77.8, 33.4, 2, "98% Mo 4s", "DFT's"], [674.8, 1012.9, 8, "100% F 1s", "DFT's"]], "BEB_cross_section_Å²": {"12 eV": 0.0639, "15 eV": 0.435, "20 eV": 2.43, "30 eV": 6.12, "50 eV": 9.82, "70 eV": 11.3, "100 eV": 11.8, "200 eV": 10.5, "500 eV": 6.74, "1000 eV": 4.24}, "its_peak": {"eV": 102, "Å²": 11.8}, "BEB_rate_coefficient_for_Maxwellian_electrons_m³_per_s": {"kT = 2 eV": 8e-17, "kT = 3 eV": 9.5e-16, "kT = 5 eV": 8.6e-15, "kT = 10 eV": 5.9e-14}, "agreement": "Its first level, at 10.27 eV, is within 1% of ωB97M-V's vertical ionisation energy without its spin–orbit shift. Its peak is 23% above that on Hartree–Fock's levels, and its rate at kT = 3 eV is 54% above theirs."}, "in_ωB97M-V": {"dipole_moment_D": 0.15, "mean_polarisability_Å³": 8.5}, "atoms_in_ωB97X-D3(BJ)_Å": "Mo 0.000 0.000 0.000; F -1.322 -0.735 -0.972; F 1.250 -0.844 -1.103; F 0.916 1.537 -0.171; F -1.280 0.899 1.022; Cl 0.617 -1.215 1.737", "notes_on_the_results": {"doubts": ["CCSD(T) is unsure, since its triples move it by 0.79 eV for the vertical ionisation energy."]}, "run_times": ["ωB97X-D3(BJ) relaxations of a neutral species, with its vibrations, and its single points in four functionals and with spin–orbit coupling, and its ions at that structure, its Hartree–Fock orbitals and its dipole in small fields, in PySCF (6 atoms): 627 s on 8 vCPUs (AMD EPYC).", "ωB97X-D3(BJ) single points of a neutral and its cation, with the neutral's Hartree–Fock orbitals and G0W0 levels, in PySCF (6 atoms): 136 s on 4 vCPUs (Intel Xeon)."]}